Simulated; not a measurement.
{"formula": "In4AsP3", "space_group": "Amm2", "property": "doping limits", "method": {"name": "r²SCAN+rVV10 supercells of the charged native defects, at one k-point, corrected for their size, and set against HSE06's band edges", "program": "VASP 6.6.1, with our DFT code for the band edges and the permittivity, and pydefect 0.10.1 for the correction", "known_error": "Where two crystals' limits differed by 0.75 eV or more, the one with the lower value had reached the higher measured carrier density in 26 of 26 p-type pairs, mostly against three oxides, and 36 of 47 n-type ones, and in wide gaps the limits can be too hopeful by 0.7 eV or more."}, "notes": ["A limit is the Fermi level at which the first of these native defects costs nothing, and says nothing of whether a dopant dissolves or is shallow."], "caution": "The crystal's structure or ground state is in some doubt; see the notes after the results.", "structure": {"cell": {"a": 4.195, "b": 8.392, "c": 11.87}, "sites": [["In", "2a", 0, 0, 0], ["In", "2a", 0, 0, 0.4955], ["In", "4e", 0.5, 0.2456, 0.2438], ["As", "2b", 0.5, 0, 0.8704], ["P", "2b", 0.5, 0, 0.371], ["P", "4d", 0, 0.2493, 0.6208]], "relaxed_in": "r²SCAN+rVV10", "starting_structure": "a calculated one from the Materials Project"}, "values": {"host_band_gap_eV": 1.1, "p_type_limit_above_valence_band_eV": -0.53, "n_type_limit_below_conduction_band_eV": -0.88, "growth_for_these_limits": "the best for each doping"}, "ground_state": {"method": "r²SCAN+rVV10", "program": "our DFT code", "energy_above_hull_meV_per_atom": 4, "magnetic_order": "none"}, "notes_on_the_results": {"notes": ["The limits are from vacancies of In, As and P; interstitial In, As and P; the antisites In on As, In on P, As on In, As on P, P on In and P on As. Net charges are in brackets, with any spin. The elements' usual charges are no guide here, so each is taken with its electrons paired at growing charges of both signs, up to one that is too great for it, and beyond 4 only as far as its ions' full charges lead. Unpaired electrons are tried where one of those states has a level for them. A listed state needn't be the defect's stable one anywhere in the gap, and at a high charge may include carriers that the host traps beside it. A defect that rebuilds its bonds in a way that wasn't calculated may cost less, which would make a limit too hopeful. The supercell has 48 atoms, and its images lie 11.1 Å apart. There, at one mean-value k-point, away from Γ, VASP relaxed 236 defect structures with PBEsol, and then, with r²SCAN+rVV10, each defect's best at each charge that it held. A relaxation stops, often at its first step in the second functional, once it is predicted to gain under 4 meV more in the first or 8 meV in the second, and that gain is counted. One that runs out of steps may have up to 50 meV left. The size correction (after Kumagai and Oba) uses a static permittivity of 13.1 to 13.2 by axis.", "Aligned by the mean electrostatic potential, HSE06's valence-band top lies 0.20 eV below r²SCAN+rVV10's, and its conduction-band bottom 0.13 eV above r²SCAN+rVV10's, whose gap is 0.77 eV with the supercell's settings. The chemical potentials are bounded by the crystal's competing phases, calculated in our DFT code with r²SCAN+rVV10 at 0 K. Any lower form of its own formula is ignored. These energies put the crystal 4 meV per atom above its competing phases of other formulas, which is within the functional's error, so it is taken as level with them, which narrows the chemical potentials' range or fixes them.", "p-type limit: −0.53 eV, counted from the valence-band top into the gap, and so inside the band. Only with the Fermi level there would In on As (4+), P on In (2+) and In on P (4+) cost nothing. This is with chemical potentials, counted from the elements at 0 K, of −0.25 eV for In, −0.47 eV for As and −0.46 eV for P, in equilibrium with solid InAs from the Materials Project and solid InP from the Materials Project.", "In that growth, with the Fermi level at the valence-band top, the formation energies, in the order in which the donors would pin it, are 2.10 eV for In on As (4+), 1.05 eV for P on In (2+), 2.12 eV for In on P (4+), 1.64 eV for the P vacancy (3+), 1.67 eV for the As vacancy (3+), 1.12 eV for As on In (2+), 1.93 eV for In on As (3+, spin 1/2), 2.04 eV for the In vacancy (3+), 2.18 eV for In on P (3+, spin 1/2), 2.42 eV for interstitial In (3+), 2.53 eV for interstitial As (3+), 1.70 eV for In on As (2+), 1.77 eV for the P vacancy (2+, spin 1/2), 2.69 eV for interstitial P (3+), 1.82 eV for In on P (2+), 1.85 eV for the As vacancy (2+, spin 1/2), 2.03 eV for interstitial In (2+, spin 1/2), 2.34 eV for the In vacancy (2+, spin 1/2), 1.33 eV for the As vacancy (+), 2.75 eV for interstitial P (2+, spin 1/2), 2.78 eV for interstitial As (2+, spin 1/2), 1.45 eV for the P vacancy (+), 1.61 eV for As on In (+, spin 1/2), 1.84 eV for P on In (+, spin 1/2), 1.87 eV for In on As (+, spin 1/2), 1.95 eV for In on P (+, spin 1/2), 2.26 eV for the In vacancy (+), 2.46 eV for interstitial In (+), 2.52 eV for interstitial P (+) and 2.67 eV for interstitial As (+). Where a defect costs more at a greater charge, by these energies it never takes that charge with the Fermi level in the gap. In on As (4+) has 2 P at 2.90 Å, 1 As at 2.91 Å and 3 In at 3.04 Å, where As had 4 In at 2.61 Å (of which 1 In is now 4.62 Å away), and lies 1.7 Å off the site.", "n-type limit: −0.88 eV, counted from the conduction-band bottom into the gap, and so inside the band. Only with the Fermi level there would the In vacancy (3−) and the P vacancy (3−) cost nothing. This is with chemical potentials, counted from the elements at 0 K, of −0.03 eV for In, −0.69 eV for As and −0.68 eV for P, in equilibrium with solid InAs from the Materials Project and solid InP from the Materials Project.", "In that growth, with the Fermi level at the conduction-band bottom, the formation energies, in the order in which the acceptors would pin it, are 2.64 eV for the In vacancy (3−), 2.64 eV for the P vacancy (3−), 1.80 eV for In on P (2−), 2.75 eV for the As vacancy (3−), 3.76 eV for the P vacancy (4−, spin 1/2), 3.89 eV for the As vacancy (4−, spin 1/2), 2.09 eV for the As vacancy (2−, spin 1/2), 2.10 eV for In on As (2−), 2.17 eV for the P vacancy (2−, spin 1/2), 5.57 eV for As on P (4−), 4.43 eV for As on P (3−, spin 1/2), 3.00 eV for the In vacancy (2−, spin 1/2), 3.02 eV for As on P (2−), 1.54 eV for the As vacancy (−), 6.20 eV for P on As (4−), 4.66 eV for P on As (3−, spin 1/2), 3.11 eV for P on As (2−), 8.19 eV for P on In (5−, spin 1/2), 1.65 eV for the P vacancy (−), 6.61 eV for P on In (4−), 9.96 eV for P on In (6−), 6.71 eV for As on In (4−), 1.73 eV for In on P (−, spin 1/2), 10.51 eV for As on In (6−), 5.53 eV for As on In (3−, spin 1/2), 1.84 eV for In on As (−, spin 1/2), 5.57 eV for P on In (3−, spin 1/2), 4.25 eV for As on In (2−), 6.60 eV for interstitial P (3−), 4.45 eV for P on In (2−), 7.12 eV for interstitial As (3−), 8.21 eV for interstitial In (3−), 5.77 eV for interstitial P (2−, spin 1/2), 6.15 eV for interstitial As (2−, spin 1/2), 6.30 eV for interstitial In (2−, spin 1/2), 3.49 eV for interstitial P (−), 3.59 eV for As on In (−, spin 1/2), 3.60 eV for the In vacancy (−, spin 1), 3.73 eV for interstitial As (−), 3.82 eV for P on In (−, spin 1/2) and 4.98 eV for interstitial In (−). Where a defect costs more at a greater charge, by these energies it never takes that charge with the Fermi level in the gap. Around the In vacancy (3−), its 2 nearest P (at first 2.55 Å away) move about 0.3 Å inwards, and its 2 nearest As (at first 2.60 Å away) move about 0.45 Å inwards.", "In on As (6+), In on As (5+), In on P (6+), In on P (5+), As on In (4+), As on In (3+), As on P (2+), As on P (+), P on In (4+), P on In (3+), P on As (2+) and P on As (+) are left out, since each doesn't hold that charge here, and takes electrons from the valence band or from distant atoms. In on As (4−), In on As (3−), In on P (4−), In on P (3−), As on In (5−), As on P (−) and P on As (−) are left out, since each doesn't hold that charge here, and gives electrons to the conduction band or to distant atoms. Whether a defect holds a charge was tested only in PBEsol or r²SCAN, so a state that is left out might be held with the Fermi level between r²SCAN's band edge and HSE06's. Both limits lie beyond r²SCAN's own band edges, so such a state could pin the Fermi level sooner. A hole or an electron in a wide orbital that is made of a band's own states is taken to move with that band's edge from r²SCAN to HSE06. The formation energies above include that change, which is 0.20 eV for the As vacancy (2+, spin 1/2), 0.40 eV for interstitial In (3+), 0.40 eV for the In vacancy (−, spin 1), 0.20 eV for the In vacancy (2−, spin 1/2), 0.26 eV for interstitial In (−), 0.52 eV for interstitial In (3−), 0.39 eV for interstitial In (2−, spin 1/2), 0.26 eV for As on In (6−), 0.26 eV for P on In (6−), 0.13 eV for P on In (5−, spin 1/2), 0.26 eV for P on As (4−) and 0.13 eV for P on As (3−, spin 1/2). Far inside a band, a charge state that wasn't calculated can form first. So may one that the defect doesn't hold at the band's edge. Such a limit can therefore be too hopeful, by up to about 1 eV.", "The remaining notes are on the crystal's structure and ground state.", "At its size, the gap in r²SCAN+rVV10 is typically 20 to 40% too narrow, by our tests, and can be under half the real one."]}, "run_times": {"this_property": ["Our DFT code, r²SCAN single point, 2 runs (8 atoms): 9 s (54 k-points) and 14 s (225 k-points) on 4 vCPUs (AMD EPYC).", "Our DFT code, r²SCAN single point with band energies (8 atoms, 120 k-points, bands at 124 k-points): 11 s on 16 vCPUs (AMD EPYC).", "Our DFT code, r²SCAN single point with band energies, 2 runs (8 atoms, bands at 4 k-points): 7 s (96 k-points) and 10 s (120 k-points) on 4 vCPUs (AMD EPYC).", "Our DFT code, HSE06 single point with band energies (8 atoms, 105 k-points, bands at 1 k-point): 61 s on 16 vCPUs (AMD EPYC).", "Our DFT code, r²SCAN DFPT Γ-point phonons, permittivity and Born charges with their ground state (8 atoms, 225 k-points, further k-points of its own for the field's response): 78 s on 16 vCPUs (AMD EPYC).", "pydefect, finite-size charge corrections, 311 runs: 2 to 3 s each on 4 vCPUs (Intel Xeon), summing to 11 min.", "Its runs, timed or not, include those on the perfect crystal, and any on an element, but not those behind its hull of competing phases."]}}